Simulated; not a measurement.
{"material": "amorphous SiO₂/largely crystalline HfO₂ with an oxide layer of 75% Ge and 25% Nb", "family": "dipole layers between amorphous silica and largely crystalline hafnia", "design": {"dopant": "Nb", "codopant": "Ge", "share": 75}, "added_cations_1e14_per_cm2": {"Ge": 5.44, "Nb": 1.81}, "method": "Learned potentials made this structure. NEP89 quenched the two films, and PET-MAD relaxed them, and then, with every mass set to 25 u, melted the middle of the stack at 5000 K, held it at 3200 K for 4.5 ps, cooled it to 1400 K in 9 ps and then to 100 K, and relaxed it. r²SCAN at 500 eV (PAW, Γ point, dipole correction) then relaxed it for up to 12 steps, towards 0.12 eV/Å. Atoms tagged 0 stayed where the potentials put them, and those tagged 2 moved as one body. The undoped stacks' and crystalline oxides' values were calculated beforehand in the DFT code, with the same PAW files. A threshold shift is the vacuum step of a blank, which is the same stack with a layer of HfO₂, less this stack's.", "check_against_measurements": "This method missed its check: for six elements, differences between mean shifts were 0.32 V off, where 0.25 was allowed and predicting no change gives 0.44. That supports a large change's direction, and not its size. The other quantities are unchecked. No measured shift was compared for Ge. No measured shift was compared for Nb.", "limits": "There is no silicon channel, gate metal or fixed charge, and the layer was put at the interface by hand. The potentials have no explicit long-range electrostatics. PET-MAD's energies favour large dipoles more than r²SCAN's do, so it probably exaggerates differences between layers. The slab's free faces can set its gap. The melt's height is fixed by an assumed volume for each oxide, which the added thickness mostly repeats.", "note": "This is one small glass. Its step scatters from glass to glass by 0.6 to 1.2 V, depending on the layer, so only the mean of many is a prediction. A state's shares are as the DFT code divides it among the atoms, and another division would give other shares.", "zero_of_the_shifts": "The blank only adds HfO₂ to HfO₂, which should shift nothing, yet its vacuum step lies 0.26 ± 0.05 V from that of the stack with no layer, for an unknown cause. So the zero of these shifts is unsure by about that much, and those from the blank were mostly more negative than the measured ones. This layer's mean shift is negative from the blank and positive from the stack with no layer, so the calculation doesn't show which way it moves a threshold.", "threshold_shift_of_all_cells_V": {"mean": -0.084, "standard_error": 0.078, "cells": 128, "mean_from_the_stack_with_no_layer": 0.18}, "r2SCAN": {"vacuum_step_hafnia_less_silica_eV": -1.309, "slab_gap_eV": 3.589, "highest_filled_state_shares": {"Si": 0.0, "O": 0.96, "Hf": 0.04, "Ge": 0.0, "Nb": 0.0}, "lowest_empty_state_shares": {"Si": 0.01, "O": 0.3, "Hf": 0.04, "Ge": 0.0, "Nb": 0.64}, "threshold_shift_V": 0.068, "largest_force_left_eV_per_angstrom": 0.091, "dopants": {"Ge": {"effective_coordination_number": 4.38, "oxygen_bond_angstrom": 1.782, "share_of_its_oxygens_on_Si": 0.24, "share_of_its_oxygens_on_Hf": 0.48}, "Nb": {"effective_coordination_number": 4.09, "oxygen_bond_angstrom": 1.889, "share_of_its_oxygens_on_Si": 0.33, "share_of_its_oxygens_on_Hf": 0.33}}, "Si_O_Si_bridges": 43, "oxygens_on_one_Si": 10, "O_O_bonds": 0}, "structure_from_the_learned_potentials": {"cell_angstrom": [10.5, 10.5, 29.0], "elements": "Si Si O O O O Si Si O Si Si Si O O Si O O O O O Si Si Si O Si Si O O Si Si O Si O O O O O Si Si O O O O O O O O O O O Si O Si O O O Si O O O Si O O O O O O O O Si Si O O O O O Hf Hf Hf O O O Hf O O O O O Hf O Hf O Hf O O O O Hf O O Hf O Hf Hf Hf O O Hf Hf O Hf O O O O O Hf O O O O O Hf Hf Hf O Hf O Hf O O O O O O Hf O O O O O Hf O Hf O O Ge O Nb O O O O O O Ge Nb O O O O Ge O O Ge Ge O Ge O", "tags": "1110111010001000001010101001111100010000111001100100101001011110011001011121111112121222212121211222122211121122221211122121211222111122222211211111111111111111111111111", "positions_angstrom": [[0.637, 9.721, 9.772], [8.398, 0.775, 9.0], [2.086, 5.794, 9.469], [2.651, 1.291, 7.058], [2.502, 2.285, 13.578], [8.053, 2.15, 9.763], [4.32, 9.492, 12.292], [8.625, 1.405, 5.948], [9.522, 10.378, 13.582], [2.862, 2.906, 6.988], [1.826, 6.92, 8.341], [10.411, 3.842, 5.898], [8.235, 10.451, 11.336], [6.499, 3.457, 7.221], [7.624, 4.631, 7.266], [4.256, 3.054, 6.067], [7.015, 5.874, 6.442], [8.949, 10.359, 5.526], [7.441, 8.195, 10.145], [7.37, 8.236, 5.4], [10.406, 3.253, 11.434], [3.783, 0.12, 7.095], [2.446, 4.24, 9.782], [3.461, 9.398, 6.064], [9.734, 0.158, 12.001], [7.291, 8.768, 8.606], [8.755, 1.414, 7.591], [2.946, 8.393, 15.496], [6.189, 5.538, 15.526], [7.778, 3.73, 10.013], [9.029, 4.052, 11.024], [7.253, 9.149, 11.473], [2.096, 7.242, 5.195], [6.136, 8.044, 7.716], [7.091, 1.838, 5.462], [5.054, 2.47, 12.566], [9.135, 4.276, 6.811], [0.604, 6.722, 5.682], [6.324, 7.329, 6.252], [3.176, 3.6, 8.446], [4.211, 1.58, 10.235], [8.443, 8.876, 15.695], [1.073, 3.542, 10.314], [7.843, 4.937, 8.829], [9.776, 2.42, 5.316], [0.262, 9.551, 11.367], [1.233, 8.338, 9.079], [1.421, 3.504, 6.481], [3.222, 7.095, 7.518], [7.573, 8.528, 12.95], [3.409, 7.758, 6.04], [8.639, 8.682, 7.647], [3.986, 1.721, 13.623], [4.869, 7.239, 5.531], [3.267, 9.701, 11.109], [10.0, 7.893, 5.417], [8.78, 8.806, 5.998], [1.698, 0.468, 9.639], [7.026, 10.352, 8.854], [6.218, 3.64, 10.56], [4.811, 2.935, 10.985], [2.246, 3.574, 15.944], [3.628, 4.048, 10.894], [5.224, 0.85, 6.871], [3.758, 9.966, 8.556], [10.243, 1.642, 11.61], [5.74, 9.684, 11.556], [0.204, 5.249, 5.062], [0.657, 6.54, 7.299], [3.285, 0.256, 9.892], [5.748, 2.313, 6.349], [9.75, 10.381, 9.232], [8.736, 4.304, 18.189], [6.27, 2.555, 20.248], [7.919, 2.506, 23.933], [5.571, 6.97, 15.055], [7.449, 5.971, 18.736], [4.772, 4.295, 19.872], [4.981, 7.959, 19.836], [0.425, 3.776, 12.89], [4.006, 1.255, 17.774], [2.67, 6.011, 23.927], [10.219, 7.772, 19.731], [10.361, 2.509, 23.876], [8.397, 2.52, 13.565], [7.921, 6.005, 23.928], [2.663, 9.51, 23.93], [10.315, 7.762, 21.919], [9.066, 7.758, 23.506], [9.021, 0.476, 17.475], [6.479, 9.506, 22.406], [1.05, 2.637, 20.164], [9.067, 0.755, 23.508], [1.074, 5.913, 20.271], [7.592, 4.253, 22.116], [6.443, 7.698, 18.425], [8.955, 9.388, 19.452], [3.813, 0.757, 23.506], [5.065, 0.756, 21.921], [7.594, 0.754, 22.12], [10.111, 4.246, 19.798], [5.066, 7.755, 21.919], [3.813, 7.759, 23.503], [3.816, 4.258, 23.508], [2.488, 2.333, 18.633], [6.233, 9.54, 20.381], [9.032, 7.273, 17.948], [1.23, 6.011, 22.4], [7.784, 9.108, 17.554], [6.144, 5.961, 20.334], [6.479, 6.005, 22.405], [7.593, 7.757, 22.118], [5.065, 4.256, 21.923], [10.317, 0.757, 21.92], [3.869, 9.52, 19.46], [10.362, 6.01, 23.873], [9.682, 5.543, 16.63], [6.634, 4.524, 14.335], [3.078, 4.225, 18.577], [2.343, 7.762, 22.112], [2.344, 0.76, 22.114], [1.34, 7.566, 18.358], [6.478, 2.503, 22.406], [7.436, 2.641, 18.515], [1.227, 9.511, 22.401], [9.014, 2.346, 19.763], [5.017, 0.632, 19.782], [10.357, 9.511, 23.875], [1.23, 2.51, 22.403], [2.668, 2.51, 23.932], [6.828, 0.497, 14.503], [7.041, 2.406, 16.365], [4.968, 4.724, 16.282], [3.772, 2.339, 20.116], [5.104, 9.506, 23.873], [9.066, 4.255, 23.503], [5.11, 2.506, 23.88], [5.112, 6.01, 23.879], [7.915, 9.506, 23.938], [2.344, 4.259, 22.116], [3.715, 6.286, 19.637], [10.105, 0.554, 19.755], [10.316, 4.256, 21.918], [5.56, 0.825, 16.502], [6.544, 0.793, 18.364], [6.198, 4.286, 18.469], [3.291, 4.96, 15.92], [0.65, 9.304, 16.499], [6.914, 2.618, 14.403], [0.46, 6.72, 15.755], [4.05, 0.12, 13.419], [2.804, 6.264, 17.018], [0.617, 4.933, 18.082], [7.506, 5.778, 16.46], [0.45, 1.391, 15.316], [8.023, 9.689, 14.234], [0.92, 3.032, 14.567], [4.768, 2.042, 14.999], [3.167, 5.76, 14.357], [8.981, 6.005, 20.123], [4.141, 8.029, 12.926], [1.588, 7.815, 16.515], [0.913, 1.051, 18.142], [6.04, 9.498, 16.624], [0.089, 0.387, 16.691], [2.16, 5.902, 18.739], [10.08, 4.017, 15.451], [3.945, 7.346, 14.495], [0.829, 9.511, 20.305]]}, "structure_after_r2SCAN": {"cell_angstrom": [10.5, 10.5, 29.0], "elements": "Si Si O O O O Si Si O Si Si Si O O Si O O O O O Si Si Si O Si Si O O Si Si O Si O O O O O Si Si O O O O O O O O O O O Si O Si O O O Si O O O Si O O O O O O O O Si Si O O O O O Hf Hf Hf O O O Hf O O O O O Hf O Hf O Hf O O O O Hf O O Hf O Hf Hf Hf O O Hf Hf O Hf O O O O O Hf O O O O O Hf Hf Hf O Hf O Hf O O O O O O Hf O O O O O Hf O Hf O O Ge O Nb O O O O O O Ge Nb O O O O Ge O O Ge Ge O Ge O", "tags": "1110111010001000001010101001111100010000111001100100101001011110011001011121111112121222212121211222122211121122221211122121211222111122222211211111111111111111111111111", "positions_angstrom": [[0.658, 9.718, 9.757], [8.41, 0.767, 8.999], [2.093, 5.792, 9.467], [2.651, 1.291, 7.058], [2.621, 2.301, 13.553], [8.066, 2.142, 9.764], [4.389, 9.486, 12.281], [8.625, 1.405, 5.948], [9.621, 10.341, 13.569], [2.862, 2.906, 6.988], [1.826, 6.92, 8.341], [10.411, 3.842, 5.898], [8.287, 10.448, 11.339], [6.499, 3.457, 7.221], [7.624, 4.631, 7.266], [4.256, 3.054, 6.067], [7.015, 5.874, 6.442], [8.949, 10.359, 5.526], [7.471, 8.198, 10.14], [7.37, 8.236, 5.4], [10.437, 3.247, 11.422], [3.783, 0.12, 7.095], [2.456, 4.239, 9.781], [3.461, 9.398, 6.064], [9.793, 0.148, 11.994], [7.291, 8.768, 8.606], [8.755, 1.414, 7.591], [3.196, 8.373, 15.526], [6.371, 5.503, 15.482], [7.792, 3.723, 10.007], [9.042, 4.03, 11.029], [7.312, 9.14, 11.48], [2.096, 7.242, 5.195], [6.136, 8.044, 7.716], [7.091, 1.838, 5.462], [5.13, 2.458, 12.539], [9.135, 4.276, 6.811], [0.604, 6.722, 5.682], [6.324, 7.329, 6.252], [3.176, 3.6, 8.446], [4.226, 1.577, 10.23], [8.601, 8.85, 15.689], [1.079, 3.535, 10.28], [7.843, 4.937, 8.829], [9.776, 2.42, 5.316], [0.302, 9.537, 11.347], [1.251, 8.341, 9.062], [1.421, 3.504, 6.481], [3.222, 7.095, 7.518], [7.657, 8.503, 12.94], [3.409, 7.758, 6.04], [8.639, 8.682, 7.647], [4.095, 1.712, 13.616], [4.869, 7.239, 5.531], [3.326, 9.685, 11.103], [10.0, 7.893, 5.417], [8.78, 8.806, 5.998], [1.72, 0.465, 9.654], [7.026, 10.352, 8.854], [6.224, 3.638, 10.524], [4.83, 2.931, 10.974], [2.377, 3.579, 15.906], [3.636, 4.037, 10.895], [5.224, 0.85, 6.871], [3.758, 9.966, 8.556], [10.29, 1.635, 11.603], [5.81, 9.7, 11.561], [0.204, 5.249, 5.062], [0.657, 6.54, 7.299], [3.305, 0.252, 9.898], [5.748, 2.313, 6.349], [9.768, 10.379, 9.219], [8.924, 4.29, 18.163], [6.475, 2.527, 20.213], [8.12, 2.485, 23.906], [5.771, 6.931, 14.98], [7.633, 5.947, 18.712], [4.967, 4.27, 19.846], [5.17, 7.94, 19.815], [0.509, 3.78, 12.853], [4.196, 1.226, 17.784], [2.87, 5.99, 23.9], [10.409, 7.763, 19.703], [10.561, 2.488, 23.849], [8.578, 2.466, 13.611], [8.122, 5.984, 23.901], [2.863, 9.489, 23.904], [10.515, 7.74, 21.892], [9.266, 7.737, 23.479], [9.214, 0.45, 17.446], [6.679, 9.485, 22.379], [1.246, 2.613, 20.145], [9.267, 0.734, 23.481], [1.28, 5.889, 20.246], [7.792, 4.231, 22.09], [6.625, 7.669, 18.407], [9.148, 9.378, 19.438], [4.013, 0.736, 23.479], [5.265, 0.735, 21.894], [7.795, 0.732, 22.093], [10.306, 4.233, 19.766], [5.266, 7.734, 21.892], [4.013, 7.738, 23.476], [4.016, 4.237, 23.481], [2.681, 2.32, 18.629], [6.438, 9.52, 20.343], [9.21, 7.274, 17.935], [1.43, 5.99, 22.373], [7.938, 9.102, 17.553], [6.342, 5.936, 20.309], [6.68, 5.984, 22.378], [7.794, 7.736, 22.091], [5.265, 4.235, 21.896], [10.517, 0.736, 21.893], [4.061, 9.501, 19.464], [10.562, 5.989, 23.846], [9.866, 5.565, 16.612], [6.817, 4.474, 14.303], [3.268, 4.204, 18.56], [2.543, 7.74, 22.085], [2.545, 0.739, 22.088], [1.544, 7.571, 18.337], [6.679, 2.482, 22.379], [7.632, 2.615, 18.472], [1.427, 9.489, 22.374], [9.216, 2.322, 19.708], [5.216, 0.607, 19.758], [10.558, 9.489, 23.848], [1.43, 2.488, 22.376], [2.868, 2.489, 23.905], [6.94, 0.451, 14.479], [7.188, 2.383, 16.338], [5.14, 4.707, 16.241], [3.967, 2.315, 20.108], [5.304, 9.485, 23.847], [9.267, 4.233, 23.476], [5.31, 2.485, 23.853], [5.312, 5.989, 23.852], [8.115, 9.485, 23.912], [2.544, 4.238, 22.09], [3.914, 6.266, 19.612], [10.306, 0.537, 19.724], [10.516, 4.234, 21.891], [5.712, 0.794, 16.482], [6.746, 0.759, 18.324], [6.377, 4.257, 18.437], [3.456, 4.938, 15.887], [0.916, 9.337, 16.415], [7.059, 2.565, 14.38], [0.653, 6.735, 15.754], [4.117, 0.112, 13.406], [2.991, 6.235, 17.001], [0.804, 4.934, 18.058], [7.676, 5.758, 16.432], [0.567, 1.41, 15.289], [8.138, 9.642, 14.231], [1.036, 3.045, 14.526], [4.894, 2.008, 14.988], [3.328, 5.751, 14.332], [9.177, 5.98, 20.095], [4.248, 8.017, 12.904], [1.799, 7.816, 16.5], [1.109, 1.044, 18.105], [6.196, 9.468, 16.617], [0.277, 0.378, 16.659], [2.356, 5.89, 18.71], [10.229, 4.054, 15.418], [4.133, 7.322, 14.475], [1.025, 9.494, 20.272]]}, "run_times": ["melt and quench of 2 cells with the learned potential PET-MAD, 64 runs (169 atoms): 3,325 to 6,371 s each on 4 vCPUs (AMD EPYC, Intel Xeon).", "r²SCAN relaxation, 128 runs (169 atoms): 109 to 1,990 s each on 16 vCPUs (AMD EPYC, Intel Xeon).", "HSE06 single point, 4 runs (169 atoms): 419 to 728 s each on 16 vCPUs (AMD EPYC, Intel Xeon)."]}